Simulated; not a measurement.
{"formula": "Ti2NbMo2", "space_group": "R-3m", "property": "Bader charges", "method": {"name": "r²SCAN, with Bader's analysis of the density", "program": "our DFT code", "known_error": "In our tests on over 100 crystals, our DFT code's and VASP's mean charges of an element differed by 0.01 e in the median, and by about 0.3 e at most, in perchlorates, where our DFT code's match a calculation with all the electrons."}, "notes": ["A Bader charge is not an oxidation state: in a salt it's usually smaller, and in an alloy it also counts how the atoms share the space.", "Our own script averages the atoms' charges, and gives any maximum of the density on a bond between two like atoms of a non-metal or metalloid to those atoms.", "Electrons between the atoms, as in an electride, count as an atom's unless the density has a maximum there."], "caution": "The crystal's structure or ground state is in some doubt; see the notes after the results.", "structure": {"cell": {"a": 4.509, "c": 13.996}, "sites": [["Ti", "6c", 0, 0, 0.2096], ["Nb", "3a", 0, 0, 0], ["Mo", "6c", 0, 0, 0.407]], "relaxed_in": "r²SCAN", "starting_structure": "a calculated one from the Open Quantum Materials Database"}, "values": {"mean_charges_e": {"Ti": 1.06, "Nb": 0.18, "Mo": -1.15}, "mean_basin_volumes_Å3": {"Ti": 11.2, "Nb": 17.5, "Mo": 21.1}}, "ground_state": {"method": "r²SCAN", "program": "our DFT code", "energy_above_hull_meV_per_atom": 0, "magnetic_order": "ferromagnetic", "kind_of_order_is_decided_in_this_method": false}, "notes_on_the_results": {"notes": ["The remaining notes are on the crystal's structure and ground state.", "The magnetic order is undecided, since the lowest states are too close to rank with confidence. DFT often gives a metal weak moments that the real one lacks, so this one's may not be real."]}, "run_times": {"this_property": ["Our DFT code, r²SCAN single point with Bader charges (5 atoms, 11×11×11 k-mesh, spin-polarised): 70 s on 4 vCPUs (AMD EPYC)."]}}